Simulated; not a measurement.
{"formula": "TlAc(BO3)2", "space_group": "C2/c", "property": "spin–orbit splittings at the band edges", "method": {"name": "r²SCAN with spin–orbit coupling", "program": "dft", "known_error": "In our tests on 11 semiconductors with no atom heavier than tellurium, r²SCAN's split-off energies were typically 5% under the measured ones (in Carrier and Wei, arXiv:cond-mat/0403409), while its gaps are usually too narrow, and its spin splittings have had only one test against measurement (Sakano et al., arXiv:1205.3005)."}, "notes": ["The bands, and so the gap, were made self-consistent with spin–orbit coupling, with no atom moved.", "The crystal has an inversion, which with time reversal keeps every level twofold, so no band's spins are split.", "Coordinates of k are in the reciprocal axes of the conventional cell.", "The remaining notes are on the crystal's structure and ground state.", "The gap in r²SCAN is typically 20 to 30% too narrow, by our tests."], "values": {"r²SCAN_gap_without_the_coupling_eV": 1.58, "r²SCAN_gap_with_the_coupling_eV": 1.58, "valence_top_at": "zone-boundary point k = (0, 1, 0)", "conduction_bottom_at": "Γ", "valence_spin_splitting_meV": 0, "valence_spin_splitting_coefficient_α_eV_Å": 0, "conduction_spin_splitting_meV": 0, "conduction_spin_splitting_coefficient_α_eV_Å": 0}, "structure": {"cell": {"a": 8.795, "b": 9.759, "c": 6.385, "beta": 107.36}, "sites": [["Tl", "4e", 0, 0.0858, 0.25], ["Ac", "4e", 0, 0.6406, 0.25], ["B", "8f", 0.2377, 0.3521, 0.2555], ["O", "8f", 0.1065, 0.1056, 0.627], ["O", "8f", 0.1311, 0.441, 0.1354], ["O", "8f", 0.2121, 0.2121, 0.244]], "relaxed_in": "r²SCAN", "starting_structure": "a calculated one from the Alexandria database"}, "ground_state": {"method": "r²SCAN", "program": "dft", "energy_above_hull_meV_per_atom": 58, "magnetic_order": "none"}, "notes_on_the_results": {"notes": ["Without the coupling, neither edge is a threefold level that lies clear of the other bands, so no split-off energy is given."]}, "run_times": {"this_property": ["r²SCAN+SOC single point with band energies (20 atoms, 40 k-points, with a search for the band edges over many further k-points): 3.3 min on 16 vCPUs (AMD EPYC)."]}}